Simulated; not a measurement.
{"step": "Ti(CH3CH(CH3)O)4* + H* → Ti(CH3CH(CH3)O)3* + CH3CH(CH3)OH*", "covered_by": "H*, 24 in the cell, or 13.2 a nm²", "face": "C54-TiSi₂(111)", "about": "Part of a network of reactions for the thermal atomic layer deposition of TiSi2 on itself. The slab was cut from the crystal at rev-vdW-DF2's lattice (a = 4.805, b = 8.267, c = 8.541 Å), and is 6.9 Å thick, with its lowest 42% of atoms held and Si outermost. In rev-vdW-DF2 it had the lowest surface energy of 26 endings of 9 low-index faces that aren't polar, each in its smallest cell, at chemical potentials midway between those of the film's equilibria with its two neighbouring solids. In rev-vdW-DF2's tests of this slab with Cl, CO and an adatom, a finer k-mesh than the energies' moved an energy of adsorption by up to 0.01 eV (1.1%), a wider cell (where the site was the same) by 0.006 eV (0.5%), and more held layers by 0.04 eV (3.5%), where the percentages are of those energies' mean size. The film is taken to be this form of the crystal, though it may grow in another, or be amorphous.", "method": "Plane-wave PAW DFT in our DFT code. rev-vdW-DF2 made the structures and vibrations, from starts that learned potentials proposed, and r²SCAN+rVV10, optB88-vdW and RPBE are single points on those structures. optB88-vdW is close kin to rev-vdW-DF2, so their agreement shows little. RPBE has no dispersion, so it binds large fragments too weakly, to the slab and to each other. A star marks what is adsorbed. Energies are electronic, with no zero-point energy unless they say so. PET-MAD ran with D3 dispersion. The slab is Ti32Si64, with its lowest 40 atoms held, in a cell of 1.82 nm² by 25 Å, with a dipole correction. Its k-mesh is 2×2 shifted for structures and 2×2 shifted for energies, which are extrapolated from a Gaussian smearing of 0.2 eV. Each energy had a search for lower electronic states. rev-vdW-DF2's also tested for a magnet, and the other methods have spin only where it found one. In a bond or a structure the slab's atoms are marked (s) and the layer's (l), and z is from the slab's highest atom under the layer alone. Atoms count as bonded within 1.22 times the sum of their covalent radii plus 0.1 Å, and hollows of different stacking aren't told apart. Wavenumbers are with the slab held still, so by the reduced mass the stretch of a bond to one of its atoms is too low, by up to about half where that atom is much the lighter. The layer is held still too, so the stretch of a heavy atom's bond to one of its light atoms can be several times too low. The layer's copies are spectators, and whatever the equation names is added to them. Every structure has that same count, which stay whole on the slab but are arranged anew, and its energy is taken against the layer alone, as its own search arranged it, which needn't be the lowest way. What is added can squeeze the spectators into the rest of a small cell, which can cost more than on a wide face at this coverage. Only a metal atom that is added, bare or in a complex, may bond to spectators, and not if one of its ligands is their like. Any other bond to one counts as another species, and so as another step. Whether such a layer would form, or last at a process's temperature, isn't tested here. Each reactant and product is at its lowest found, in a cell of its own with the whole layer. But Ti(CH3CH(CH3)O)4* was sought by landing the free molecule, so a lower form may lie behind a barrier. A path may pass through such a form, and the values still count from the given one.", "the_layer_alone_in_rev-vdW-DF2": {"copies_by_their_bonds": {"H to 1 Si and 1 Ti": 18, "H to 1 Si": 5, "H to 1 Si and 2 Ti": 1}, "it_rebuilds_the_face": "It moves atoms of the slab by up to about 1.4 Å."}, "search": "The learned potential PET-MAD began 18 scans and 40 guesses with the bonds half made, tried tops in 64 further arrangements of the spectators, and refined the lowest. DFT tried 2 of its lowest paths, and a lower one may exist. Moves between sites, of the spectators too, are taken to be faster than the step.", "known_errors": ["Against 15 barriers of small molecules on Ru, Rh, Ir and NiAl, derived from measurements (three are those of functionals that match molecular beams, one of them RPBE), the mean absolute error was 0.41 eV (46% of the mean size) in rev-vdW-DF2, 0.50 (55%) in r²SCAN+rVV10, 0.35 (39%) in optB88-vdW and 0.16 (18%) in RPBE. On average rev-vdW-DF2 put the 7 from the gas 0.56 eV (77%) too low, the 5 splittings on the surface 0.29 eV (31%) too low and the 3 recombinations 0.28 eV (22%) too high. In rev-vdW-DF2, 29 differences between them of over 0.2 eV (0.87 on average) were 58% off, and 86% had the right sign. So rev-vdW-DF2 missed our pass mark (0.2 eV and 25%, with differences under 50% off and 85% right in sign). RPBE met it. Trends between faces are barely tested. No measured case had a halogen, a precursor or a large ligand, or was on Mo or a silicide.", "In all 26 whole reactions that were checked against tabulated enthalpies (of metal halides, carbonyls and RuO₄), all four methods put the way from the gaseous precursor to the film too far uphill, by a mean 1.6 to 1.9 eV a molecule (47% to 57% of the mean size). Their spread doesn't show this error, and how it's shared among the steps is unknown.", "That check is of clean faces. Among spectators only two values were checked, water's binding among O on Ru and CO's barrier to burning among O on Rh (with 0.44 of a layer, against the measured 0.5), and the mean absolute error was 0.18 eV (20% of the mean size) in rev-vdW-DF2, 0.33 (37%) in r²SCAN+rVV10, 0.18 (21%) in optB88-vdW and 0.27 (30%) in RPBE. These are too few for a pass.", "A lower arrangement may exist. A fragment that is no step's reactant has seldom had such a start.", "Of 161 random states and tops on covered faces, a search twice as long from another seed found one lower by over 0.1 eV for 29 (18%), by 1.12 eV at most, and only a higher one for 25. It found one for 1 of the 2 that had none.", "In 14 random cases with no spin in the narrower cells, VASP's r²SCAN+rVV10 gave the saddles' heights over their two ends within 0.008 eV of this program's on average (1.0% of their mean size), and 0.04 eV at worst."], "outcome": "The top is a saddle that was converged on DFT's forces, with a negative curvature along its mode. DFT relaxations from its two sides gave the structures before and after it. Those could stop at 0.05 eV/Å, so either may be a shelf and no true minimum.", "top_above_the_reactants_eV": {"covered": {"rev-vdW-DF2": 1.72, "r²SCAN+rVV10": 1.82, "optB88-vdW": 1.76, "RPBE": 1.81, "range": "0.10 eV, 6% of their mean size (0.10 eV without RPBE)"}, "clean": {"rev-vdW-DF2": 1.81, "r²SCAN+rVV10": 1.93, "optB88-vdW": 1.85, "RPBE": 1.87}}, "rise_of_the_top_from_the_clean_face_eV": {"r²SCAN+rVV10": 0.22, "optB88-vdW": -0.15, "RPBE": 0.25, "signs": "differ"}, "rates": {"about": "By transition-state theory, at kT/h over the highest in free energy of the top and the two sides, with no tunnelling, diffusion or count of equivalent paths. Where two fragments meet, a constant is per site, and is to be multiplied by both coverages. The adsorbate's atoms vibrate harmonically on a rigid slab, with imaginary modes and those under 50 cm⁻¹ raised to that, which understates the entropy of what is loosely bound. They leave out the layer's own vibrations and the entropy of its arrangements. The products apart have no energy here, so no rise to them is counted.", "°C": [200, 300, 400], "forward": {"rev-vdW-DF2_zero_point_change_to_the_top_eV": -0.09, "rev-vdW-DF2_prefactor_over_the_top_at_300_°C_per_s": "1.2e+13", "log10_rate_constant_per_s": {"rev-vdW-DF2": [-4.4, -1.3, 0.9], "r²SCAN+rVV10": [-5.5, -2.2, 0.1], "optB88-vdW": [-4.9, -1.7, 0.6], "RPBE": [-5.4, -2.1, 0.2], "range": [1.1, 0.9, 0.8], "range_without_RPBE": [1.1, 0.9, 0.8]}}}, "in_rev-vdW-DF2": {"apart": {"Ti(CH3CH(CH3)O)4*": "Ti to 2 Si and 1 Ti; O to 1 Si (×2); Ti to a spectator's H (×2)", "H*": "H to 1 Si"}, "along_the_path": {"before": {"eV_against_the_top_on_the_structures_mesh": -1.42, "parting_Ti1–O12_Å": 2.21, "forming_O12–H46_Å": 3.81, "bonded": "Ti to 2 Si and 1 Ti; O to 1 Si (×2); H to 1 Si and 1 Ti"}, "top": {"eV_against_the_top_on_the_structures_mesh": 0.0, "parting_Ti1–O12_Å": 3.59, "forming_O12–H46_Å": 1.34, "bonded": "Ti to 2 Si and 1 Ti; O to 1 Si (×2)"}, "after": {"eV_against_the_top_on_the_structures_mesh": -0.47, "parting_Ti1–O12_Å": 3.36, "forming_O12–H46_Å": 1.0, "bonded": "Ti to 2 Si and 1 Ti; O to 1 Si (×2)"}}, "at_the_top": {"bonds_to_the_slab_Å": {"Ti1–Si(s)": [2.77, 2.99], "Ti1–Ti(s)": [2.87], "O12–Si(s)": [1.82], "O23–Si(s)": [1.78]}, "own_bonds_Å": {"C2–C6": 1.52, "C6–C8": 1.52, "C6–O12": 1.48, "C13–C17": 1.52, "C17–C19": 1.51, "Ti1–O23": 2.03, "C17–O23": 1.47, "C24–C28": 1.52, "C28–C30": 1.52, "Ti1–O34": 1.79, "C28–O34": 1.43, "C35–C39": 1.53, "C39–C41": 1.52, "Ti1–O45": 1.78, "C39–O45": 1.42}, "bader_charge_e": -0.55, "bader_charges_e": {"Ti1": 1.78, "C2": 0.02, "C6": 0.41, "C8": 0.02, "O12": -1.2, "C13": 0.03, "C17": 0.43, "C19": 0.03, "O23": -1.32, "C24": 0.03, "C28": 0.5, "C30": 0.02, "O34": -1.1, "C35": 0.03, "C39": 0.52, "C41": 0.02, "O45": -1.1}, "work_function_eV": {"the_layer_alone": 4.49, "with_it": 3.59}, "wavenumbers_cm-1": "1369i 27 35 49 58 61 65 67 80 84 90 93 99 111 118 125 133 146 160 170 189 200 202 220 226 230 239 256 260 264 270 285 316 329 341 356 402 412 420 424 433 442 449 454 549 555 569 595 760 802 808 847 849 888 890 897 900 910 912 914 916 920 921 976 1000 1003 1080 1081 1089 1108 1116 1117 1131 1132 1144 1146 1157 1158 1303 1304 1310 1313 1319 1321 1323 1326 1340 1343 1351 1351 1357 1360 1367 1368 1420 1421 1424 1424 1425 1428 1429 1430 1435 1435 1439 1444 1449 1451 1455 1459 2884 2900 2907 2923 2937 2938 2944 2944 2944 2945 2950 2955 3004 3008 3008 3009 3012 3013 3017 3019 3020 3025 3026 3026 3028 3031 3043 3052", "to_the_nearest_spectators_Å": ["H46–H(l) 1.70", "H43–H(l) 2.10", "H7–H(l) 2.14"], "structure_Å": "Ti1 0.00 0.00 1.54; C2 3.39 -0.07 3.48; H3 2.39 0.34 3.30; H4 3.29 -1.09 3.88; H5 3.89 0.55 4.23; C6 4.23 -0.08 2.22; H7 4.44 0.95 1.89; C8 5.55 -0.82 2.44; H9 6.24 -0.70 1.60; H10 6.03 -0.40 3.34; H11 5.37 -1.89 2.60; O12 3.49 -0.74 1.11; C13 -3.25 -1.89 2.92; H14 -4.17 -2.02 3.51; H15 -3.31 -2.56 2.05; H16 -2.40 -2.19 3.54; C17 -3.12 -0.45 2.48; H18 -4.01 -0.15 1.90; C19 -2.91 0.53 3.62; H20 -2.85 1.56 3.24; H21 -3.75 0.46 4.33; H22 -1.98 0.30 4.17; O23 -2.00 -0.33 1.54; C24 -0.20 3.40 3.79; H25 -1.27 3.21 3.67; H26 0.15 2.89 4.70; H27 -0.06 4.49 3.92; C28 0.59 2.92 2.58; H29 0.19 3.42 1.67; C30 2.07 3.24 2.69; H31 2.51 2.78 3.59; H32 2.22 4.33 2.74; H33 2.61 2.87 1.80; O34 0.38 1.52 2.42; C35 0.66 -2.06 4.74; H36 1.05 -2.81 5.44; H37 -0.42 -1.95 4.91; H38 1.14 -1.09 4.96; C39 0.93 -2.49 3.30; H40 2.02 -2.62 3.14; C41 0.23 -3.79 2.95; H42 -0.86 -3.71 3.08; H43 0.44 -4.06 1.90; H44 0.60 -4.61 3.59; O45 0.52 -1.46 2.41; H46 4.30 -1.37 0.27; Ti(s) 0.20 0.08 -1.32; Si(s) -2.08 -0.42 -0.24; Si(s) 2.50 0.23 -0.08; H(l) 3.80 -2.99 0.16; H(l) -0.44 -4.98 0.24; H(l) 3.30 1.57 0.19"}}, "notes": ["Some of the clean face's values are from a cell of another width.", "The two faces' tops are bound in unlike ways, so their difference includes a change of path."], "doubts": ["Some of these results are doubtful; see the notes after them."], "notes_on_the_results": {"doubts": ["Ti(CH3CH(CH3)O)4*, with the layer, moves an atom of the slab by about 1.39 Å, so it doesn't simply lie on the face as that was cut.", "H*, with the layer, moves an atom of the slab by about 1.39 Å, so it doesn't simply lie on the face as that was cut.", "The top, with the layer, moves an atom of the slab by about 1.45 Å, so it doesn't simply lie on the face as that was cut.", "On the clean face, past the top the new bond has formed, but the products are still joined. DFT didn't follow the rest of the way, so the barrier may be too low."]}, "run_times": ["a search for a fragment's layers with the learned potential PET-MAD (139 atoms): 2,913 s on 16 vCPUs (AMD EPYC).", "anneals by molecular dynamics, and relaxations with a learned potential, and not DFT (120 atoms): 164 s on one shared H100.", "relaxations with a learned potential, and not DFT (120 atoms): 1 s on one shared H100.", "rev-vdW-DF2 relaxation of a slab in our DFT code, 5 runs (120 atoms): 75 to 187 s each on 16 vCPUs (AMD EPYC, Intel Xeon).", "rev-vdW-DF2 single point on a slab in our DFT code, with a search for lower electronic states, 4 runs (120 to 166 atoms): 36 to 370 s each on 16 vCPUs (AMD EPYC).", "a search for a fragment's poses with the learned potential PET-MAD (141 atoms): 2,427 s on 16 vCPUs (Intel Xeon).", "a search for a step's saddles with the learned potential PET-MAD, 2 runs (142 to 166 atoms): 3,646 to 4,203 s each on 16 vCPUs (AMD EPYC, Intel Xeon).", "a search for a fragment's poses among spectators with the learned potential PET-MAD (165 atoms): 3,457 s on 16 vCPUs (AMD EPYC).", "rev-vdW-DF2 search for a saddle and its ends in our DFT code, with the learned potential PET-MAD choosing the steps (166 atoms): 1,323 s on 16 vCPUs (AMD EPYC).", "r²SCAN+rVV10 single point on a slab in our DFT code, with a search for lower electronic states, 2 runs (120 to 166 atoms): 153 to 204 s each on 16 vCPUs (Intel Xeon).", "optB88-vdW single point on a slab in our DFT code, with a search for lower electronic states, 2 runs (120 to 166 atoms): 70 to 79 s each on 16 vCPUs (Intel Xeon).", "RPBE single point on a slab in our DFT code, with a search for lower electronic states, 2 runs (120 to 166 atoms): 22 to 54 s each on 16 vCPUs (AMD EPYC, Intel Xeon).", "rev-vdW-DF2 force constants of an adsorbate by finite differences in our DFT code, 8 runs (166 atoms): 655 to 1,599 s each on 16 vCPUs (AMD EPYC, Intel Xeon)."]}